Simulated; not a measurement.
{"formula": "Mo15N16", "space_group": "Cm", "property": "plasma frequency and Fermi velocity", "method": {"name": "r²SCAN", "program": "The DFT code and BoltzTraP2 26.3.1", "known_error": "In our tests on 28 metals, its plasma frequencies missed the measured ones by 13% in the median and were mostly too high, most of all in the magnets Fe and FeSn, at 1.7 and 2.6 times the measured."}, "notes": ["BoltzTraP2 interpolated the bands from 3914 irreducible k-points. The sums over the Fermi surface are at 300 K, without spin–orbit coupling. The plasma frequency is Drude's, unscreened. All electrons are taken to have one mean free path λ, which isn't calculated. Correlations that make electrons heavier are left out."], "values": {"plasma_frequency_eV": 2.0, "rms_fermi_velocity_1e5_m_per_s": 2.33, "resistivity_times_mean_free_path_1e-16_ohm_m2": 31.4, "lowest_plasma_frequency_eV": 1.37, "highest_plasma_frequency_eV": 2.32, "resistivity_times_mean_free_path_along_best_axis_1e-16_ohm_m2": 23.7, "resistivity_times_mean_free_path_along_worst_axis_1e-16_ohm_m2": 58.0}, "structure": {"cell": {"a": 9.996, "b": 11.422, "c": 7.471, "beta": 131.95}, "sites": [["Mo", "2a", 0, 0, 0], ["Mo", "2a", 0.2393, 0, 0.5288], ["Mo", "2a", 0.5314, 0, 0.0478], ["Mo", "4b", 0.0129, 0.1293, 0.5221], ["Mo", "4b", 0.0169, 0.3685, 0.5208], ["Mo", "4b", 0.0196, 0.2462, 0.025], ["Mo", "4b", 0.2386, 0.1207, 0.0237], ["Mo", "4b", 0.2394, 0.3791, 0.02], ["Mo", "4b", 0.2403, 0.2486, 0.5243], ["N", "2a", 0.0433, 0, 0.761], ["N", "2a", 0.4536, 0, 0.2621], ["N", "2a", 0.5339, 0, 0.7536], ["N", "2a", 0.9542, 0, 0.2618], ["N", "4b", 0.0355, 0.2506, 0.7574], ["N", "4b", 0.2153, 0.371, 0.2828], ["N", "4b", 0.2206, 0.1238, 0.2909], ["N", "4b", 0.2955, 0.3764, 0.7765], ["N", "4b", 0.3034, 0.1258, 0.7933], ["N", "4b", 0.4531, 0.2513, 0.2535]], "relaxed_in": "r²SCAN", "starting_structure": "a calculated one from the Materials Project"}, "ground_state": {"method": "r²SCAN", "program": "dft", "energy_above_hull_meV_per_atom": 60, "magnetic_order": "none"}, "notes_on_the_results": {"notes": ["The plasma frequency is 2.32 eV along b, 2.18 at 18° from the normal to the bc plane and 1.37 at 18° from c, with a root mean square of 2.00. On their own k-mesh, these sums have 0.29 states per eV and atom at the Fermi level.", "The resistivity times λ is 23.7 × 10⁻¹⁶ Ω m² along b, 27.6 at 21° from a and 58.0 at 21° from the normal to the ab plane, with a harmonic mean of 31.4.", "The remaining notes are on the crystal's structure and ground state.", "The crystal's relaxation began in space group Cc with 62 atoms in the primitive cell, and ended within 0.03 Å of the higher symmetry of space group Cm."]}, "run_times": {"this_property": ["r²SCAN single point with band energies, 13 runs (31 atoms, 144 k-points): from 38 s (bands at 72 k-points) to 5.1 min (bands at 978 k-points) on 16 vCPUs (AMD EPYC), summing to 37 min.", "BoltzTraP2, band interpolation and Boltzmann transport, 4 runs (31 atoms): from 4 s (10 bands, 72 irreducible k-points) to 9 s (11 bands, 1,386 irreducible k-points) on 4 vCPUs (AMD EPYC), summing to 23 s.", "BoltzTraP2, band interpolation and Boltzmann transport (31 atoms, 11 bands, 3,914 irreducible k-points): 35 s on 32 vCPUs (AMD EPYC).", "Together these used 10 vCPU-hours."]}}